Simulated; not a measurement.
{"formula": "Cu2HgSnTe3S", "space_group": "Cm", "property": "vacancy", "of": {"defect": "Te vacancy", "site": ["Te", "4b", 0.1349, 0.2475, 0.765], "charge": 0}, "method": {"name": "r²SCAN+rVV10 supercell, relaxed in a fixed cell", "program": "dft", "known_error": "In 25 pure metals the vacancy's energy was 0.3 eV from the measured one on average and up to 1.1 eV off; no alloy or metallic compound was checked, and of magnetic compounds only two oxides, whose O vacancies were 0.3 and 0.9 eV too high."}, "notes": ["It is in a supercell of 48 atoms that repeats every 11.3 Å.", "In the compound the chemical potential of Te is at most its element's, and wherever it is lower, the vacancy costs less by as much.", "An element's sites are numbered in the order in which the structure lists them.", "The values leave out spin–orbit coupling.", "The remaining notes are on the crystal's structure and ground state.", "r²SCAN+rVV10 puts Cu's and Ag's filled d levels too high, so such a compound's gap is typically 0.6 to 1.1 eV too narrow, and can close."], "values": {"formation_energy_with_its_atom_put_in_its_element_eV": 1.39, "the_same_with_no_atom_moved_eV": 2.57, "element_as": "trigonal Te (space group P3_121)", "change_of_net_moment_muB": 0.0}, "structure": {"cell": {"a": 8.547, "b": 8.579, "c": 7.306, "beta": 125.2}, "sites": [["Cu", "4b", 0, 0.2237, 0], ["Hg", "2a", 0.4779, 0, 0.4662], ["Sn", "2a", 0.0054, 0, 0.4664], ["Te", "2a", 0.6053, 0, 0.1852], ["Te", "4b", 0.1349, 0.2475, 0.765], ["S", "2a", 0.1013, 0, 0.203]], "relaxed_in": "r²SCAN+rVV10", "starting_structure": "a calculated one from the Open Quantum Materials Database"}, "ground_state": {"method": "r²SCAN+rVV10", "program": "dft", "energy_above_hull_meV_per_atom": 35, "magnetic_order": "none"}, "notes_on_the_results": {"notes": ["Of the sites that DFT relaxed, the cheapest is Te2.", "Relaxing moves the nearest atoms: 2 Cu by 0.50 Å outwards on average; 1 Sn by 0.43 Å inwards; 1 Hg by 0.83 Å inwards. The only distance that shortens by 0.4 Å or more, to under 3.6 Å, is Hg–Sn, from 4.30 to 2.95 Å.", "A learned potential (PET-OMat) gave DFT its first guesses. It also pushed the atoms around this vacancy to look for other minima, and the lowest that it reached in that way led DFT to a higher form. Also relaxed: Te1 from its first guess, at the same energy (its largest move is Sn's 0.66 Å and its shortest new contact is Cu–Cu at 3.35 Å); Te2 from a pushed guess, 0.06 eV higher (its largest move is Hg's 2.52 Å and its shortest new contact is Cu–Hg at 2.74 Å); Te1 from a pushed guess, 0.16 eV higher (its largest move is Hg's 1.90 Å and its shortest new contact is Cu–Hg at 2.73 Å). Part of that comparison is only on the relaxation's coarser k-points."]}, "run_times": {"this_property": ["The learned potential PET-OMat, relaxations of a supercell with a vacancy (47 atoms, 2 defect positions): 92 s on 16 vCPUs (Intel Xeon).", "r²SCAN+rVV10 relaxation in a fixed cell, 7 runs (12 k-points): from 45 s (47 atoms, 5 steps) to 77 s (47 atoms, 8 steps) on 16 vCPUs (AMD EPYC), summing to 7.1 min.", "r²SCAN+rVV10 single point, 17 runs (47 atoms): from 35 s (12 k-points) to 4.2 min (5×5×5 k-mesh) on 16 vCPUs (AMD EPYC), summing to 29 min.", "r²SCAN+rVV10 single point, 2 runs (8 atoms): 25 s (72 k-points) and 3.8 min (750 k-points) on 4 vCPUs (Intel Xeon Platinum 8259CL).", "Together these used 10 vCPU-hours.", "Its runs, timed or not, include those on the perfect crystal, but not any shared ones behind its element's energy."]}}